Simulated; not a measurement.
{"material": "Pm-3m ZrRh₃(100) on I4/mmm MoSi₂(001)", "family": "joints between two conductors", "design": {"substrate": "MoSi2", "film": "ZrRh3", "fit": 1}, "method": "One abrupt interface between two stoichiometric slabs in vacuum, at 0 K, with the film strained to the substrate. Indices are on the axes of each space group's standard setting. Each crystal was relaxed beforehand in r²SCAN+rVV10 in VASP. The learned potential PET-MAD ranked its faces and endings, and with D3 chose the arrangement, and but for magnetic metals and some other magnets set the film's thinning and inner displacements and each slab's far face, which DFT holds as they are. r²SCAN+rVV10 in our DFT code (PAW, 480 eV, dipole correction) relaxed up to 6 Å on each side of the interface, and the same atoms of each slab alone, for up to three pairs of endings. The values are those of the pair with the highest work of separation less the cost of its two cuts, which is the potential's less what the bare slabs gain in DFT.", "check_against_measurements": {"summary": "The works were compared with published values for 30 pairs. The 6 pairs of solid elements, whose values rest on estimated surface energies, were 0.27 J/m² off (root mean square), but the 24 of a metal on a carbide, nitride or boride, mostly measured as liquid drops and then raised by 28% (the median by which the solid metals' calculated surface energies exceed their liquids' measured surface tensions), were 1.3 J/m² too high on average, and their differences hardly beat predicting none (1.15 against 1.26 J/m²). The work functions of 41 faces, nearly all of elements, were 0.31 eV off, and 0.11 eV too low on average. Works between other compounds, and the distance, are unchecked. About a fifth of the library was added after this comparison: most of its magnets, ordered alloys and semimetals, every crystal of over 24 atoms, and those with Pr, Nd or a noble gas.", "properties": {"work of separation": {"bar": "missed, with an error in a change of 1.18 J/m², against a bar of 0.45 and 1.44 for predicting no change", "least_change_taken_as_resolved": "1.45 J/m²"}, "contact potential": {"bar": "missed, with an error in a change of 0.41 eV, against a bar of 0.30 and 0.82 for predicting no change", "least_change_taken_as_resolved": "0.45 eV"}}}, "warnings": ["Nothing tests how far the two crystals would react in time, or whether this interface could be grown. Other faces, endings or oxygen contents can give very different values."], "substrate": {"formula": "MoSi2", "space_group": "I4/mmm", "lattice_lengths_A": [3.198, 3.198, 7.817], "face": "(001)", "cells_in_the_ending": 1, "outer_planes_before_relaxing": "Si, Mo at 1.3 Å, Si at 2.6 Å", "on_the_relaxed_bare_face": "each element's outermost atom lies at a depth of 0.0 Å for Si and 1.2 Å for Mo", "bare_work_function_eV": 4.61}, "film": {"formula": "ZrRh3", "space_group": "Pm-3m", "lattice_lengths_A": [3.922, 3.922, 3.922], "face": "(100)", "cells_in_the_ending": 1, "outer_planes_before_relaxing": "Rh₂, ZrRh at 2.0 Å", "on_the_relaxed_bare_face": "each element's outermost atom lies at a depth of 0.0 Å for Rh and 1.7 Å for Zr", "note": "The lattice lengths are the unstrained crystal's, and the bare levels the strained film's.", "bare_work_function_eV": 4.78}, "fit": "5 cells of ZrRh₃(100) on 8 of MoSi₂(001), with [02-1] along [110], in 81.8 Å² and 132 atoms; the film is strained by +3.1% and +3.1% in the plane and −3.0% along its normal", "values": {"work_of_separation_J_per_m2": 5.52, "shortest_distance_across_A": 2.22, "contact_potential_eV": 0.17}, "standard_errors": {}, "definitions": {"work_of_separation_J_per_m2": "The energy to part the interface into two relaxed slabs, with the film still strained.", "shortest_distance_across_A": "The shortest distance between an atom of the substrate and one of the film.", "contact_potential_eV": "The film's work function less the substrate's, on the bare faces that join."}, "search": ["the learned potential PET-MAD, with D3's dispersion, relaxed 32 placings of 2 pairs of endings, and has a work of separation of 5.57 J/m² for this one", "MoSi₂ ends, before relaxing and in one cell of its face, in Si, Mo at 1.3 Å, Si at 2.6 Å", "ZrRh₃ ends, before relaxing and in one cell of its face, in Rh₂, ZrRh at 2.0 Å"], "other_endings": ["in the same DFT with ZrRh₃ ending in ZrRh, Rh₂ at 2.0 Å, which ranks 1.21 J/m² behind: contact potential −0.07 eV and work of separation 4.34 J/m², with a bare work function of 4.53 eV for ZrRh₃ and Rh–Si nearest across (its joined cell's furthest atom, of Si, moved 0.44 Å)"], "bonding": "shortest distance across 2.22 Å (Rh–Si, the film's atom first); contacts within 1.17 times their covalent radii and 0.7 Å of both atoms' shortest: Rh–Si 35.4 per nm² at 2.22–2.92 Å, Rh–Mo 2.4 per nm² at 2.98 Å", "structure": {"cell_A": [[6.396, 6.396, 0.0], [-6.396, 6.396, 0.0], [0.0, 0.0, 34.56]], "symbols": "Si Mo Si Si Mo Si Si Mo Si Si Mo Si Si Mo Si Si Mo Si Si Mo Si Si Mo Si Si Mo Si Si Mo Si Si Mo Si Si Mo Si Si Mo Si Si Mo Si Si Mo Si Si Mo Si Si Mo Si Si Mo Si Si Mo Si Si Mo Si Si Mo Si Si Mo Si Si Mo Si Si Mo Si Zr Rh Rh Rh Zr Rh Rh Rh Zr Rh Rh Rh Zr Rh Rh Rh Zr Rh Rh Rh Zr Rh Rh Rh Zr Rh Rh Rh Zr Rh Rh Rh Zr Rh Rh Rh Zr Rh Rh Rh Zr Rh Rh Rh Zr Rh Rh Rh Zr Rh Rh Rh Zr Rh Rh Rh Zr Rh Rh Rh", "substrate_atoms": 72, "positions_from_the_learned_potential_A": [[-1.6, 4.79, 6.63], [3.2, 9.59, 7.87], [-1.6, 4.8, 9.13], [-0.0, 6.4, 10.43], [-1.6, 4.8, 11.7], [-3.2, 3.21, 13.04], [-1.64, 4.79, 14.39], [3.19, 9.58, 15.65], [-0.58, 4.71, 17.32], [-1.6, 7.99, 6.63], [-3.2, 6.39, 7.87], [-1.6, 7.99, 9.13], [-0.0, 9.59, 10.43], [-1.6, 7.99, 11.7], [-3.2, 6.39, 13.0], [-1.61, 8.03, 14.32], [-3.19, 6.44, 15.52], [-1.57, 7.65, 16.88], [-4.79, 7.99, 6.63], [-0.0, 12.79, 7.87], [-4.8, 7.99, 9.13], [3.2, 3.2, 10.43], [1.6, 1.6, 11.7], [0.01, 12.78, 12.99], [-4.75, 8.02, 14.32], [-6.37, 6.4, 15.47], [1.27, 1.68, 16.86], [1.6, 4.79, 6.63], [-0.0, 3.2, 7.87], [1.6, 4.8, 9.13], [3.2, 6.4, 10.43], [1.6, 4.8, 11.7], [-0.01, 3.21, 13.0], [1.63, 4.75, 14.38], [-0.03, 3.18, 15.52], [1.83, 5.61, 17.24], [1.6, 7.99, 6.63], [-0.0, 6.39, 7.87], [1.6, 7.99, 9.13], [3.2, 9.59, 10.43], [1.6, 7.99, 11.7], [0.0, 6.38, 12.99], [1.64, 8.01, 14.32], [0.02, 6.39, 15.48], [1.27, 8.1, 16.87], [1.6, 11.19, 6.63], [-0.0, 9.59, 7.87], [1.6, 11.19, 9.13], [-3.2, 6.4, 10.43], [1.6, 11.19, 11.7], [-0.0, 9.6, 12.99], [1.62, 11.16, 14.38], [-0.03, 9.57, 15.51], [-4.54, 5.64, 17.34], [-1.6, 11.19, 6.63], [-3.2, 9.59, 7.87], [-1.6, 11.19, 9.13], [6.4, 6.4, 10.43], [4.8, 4.8, 11.7], [3.2, 3.21, 13.03], [4.76, 4.79, 14.37], [-3.19, 9.59, 15.68], [-0.67, 11.13, 17.23], [4.8, 7.99, 6.63], [3.2, 6.39, 7.87], [4.8, 7.99, 9.13], [-0.0, 3.2, 10.43], [-1.6, 1.6, 11.7], [3.2, 6.39, 12.99], [-1.6, 1.64, 14.32], [3.22, 6.43, 15.5], [4.82, 7.66, 16.86], [0.76, 2.02, 27.85], [-4.35, 5.86, 27.93], [-3.72, 7.78, 26.09], [-6.27, 6.5, 26.09], [0.76, 2.02, 24.15], [-4.35, 5.86, 24.18], [-3.71, 7.77, 22.29], [-6.27, 6.5, 22.29], [0.78, 2.03, 20.45], [-4.37, 5.86, 20.35], [-3.5, 7.73, 18.34], [0.03, 0.2, 18.44], [-1.8, 7.14, 27.85], [-0.51, 4.58, 27.93], [0.12, 6.5, 26.09], [-2.43, 5.22, 26.09], [-1.8, 7.14, 24.15], [-0.51, 4.58, 24.18], [0.13, 6.5, 22.29], [-2.44, 5.2, 22.28], [-1.81, 7.1, 20.45], [-0.5, 4.6, 20.37], [0.09, 6.64, 18.45], [-2.5, 5.19, 18.38], [-0.52, 10.98, 27.85], [0.77, 8.42, 27.93], [1.4, 10.34, 26.09], [-1.16, 9.06, 26.09], [-0.52, 10.98, 24.15], [0.77, 8.42, 24.18], [1.41, 10.35, 22.28], [-1.16, 9.07, 22.28], [-0.5, 11.01, 20.43], [0.75, 8.43, 20.41], [1.37, 10.06, 18.27], [-1.17, 9.18, 18.45], [-3.08, 3.3, 27.85], [4.6, 7.14, 27.93], [-1.16, 2.66, 26.09], [2.68, 7.78, 26.09], [-3.08, 3.3, 24.15], [4.6, 7.14, 24.18], [-1.17, 2.67, 22.27], [2.67, 7.78, 22.28], [-3.1, 3.31, 20.35], [4.6, 7.14, 20.42], [-1.13, 2.74, 18.47], [2.9, 7.68, 18.33], [2.04, 5.86, 27.85], [-3.07, 9.7, 27.93], [3.96, 5.22, 26.09], [1.4, 3.94, 26.09], [2.04, 5.86, 24.15], [-3.07, 9.7, 24.18], [3.95, 5.21, 22.28], [1.41, 3.94, 22.28], [2.04, 5.85, 20.42], [-3.07, 9.68, 20.34], [3.84, 5.16, 18.37], [1.44, 3.66, 18.27]], "relaxed_positions_A": [[-1.6, 4.79, 6.63], [3.2, 9.59, 7.87], [-1.6, 4.8, 9.13], [-0.0, 6.4, 10.43], [-1.6, 4.8, 11.7], [-3.2, 3.21, 13.04], [-1.66, 4.79, 14.4], [3.2, 9.58, 15.72], [-0.54, 4.69, 17.39], [-1.6, 7.99, 6.63], [-3.2, 6.39, 7.87], [-1.6, 7.99, 9.13], [-0.0, 9.59, 10.43], [-1.6, 7.99, 11.7], [-3.2, 6.38, 13.0], [-1.6, 8.02, 14.33], [-3.2, 6.45, 15.55], [-1.57, 7.65, 16.91], [-4.79, 7.99, 6.63], [-0.0, 12.79, 7.87], [-4.8, 7.99, 9.13], [3.2, 3.2, 10.43], [1.6, 1.6, 11.7], [0.0, 12.78, 12.99], [-4.76, 8.01, 14.33], [-6.37, 6.4, 15.5], [1.3, 1.67, 16.88], [1.6, 4.79, 6.63], [-0.0, 3.2, 7.87], [1.6, 4.8, 9.13], [3.2, 6.4, 10.43], [1.6, 4.8, 11.7], [-0.01, 3.21, 13.01], [1.61, 4.75, 14.39], [-0.02, 3.18, 15.56], [1.83, 5.62, 17.28], [1.6, 7.99, 6.63], [-0.0, 6.39, 7.87], [1.6, 7.99, 9.13], [3.2, 9.59, 10.43], [1.6, 7.99, 11.7], [0.0, 6.38, 12.99], [1.64, 8.0, 14.35], [0.02, 6.4, 15.51], [1.2, 8.13, 16.96], [1.6, 11.19, 6.63], [-0.0, 9.59, 7.87], [1.6, 11.19, 9.13], [-3.2, 6.4, 10.43], [1.6, 11.19, 11.7], [0.0, 9.61, 13.0], [1.61, 11.14, 14.39], [-0.05, 9.57, 15.54], [-4.49, 5.66, 17.41], [-1.6, 11.19, 6.63], [-3.2, 9.59, 7.87], [-1.6, 11.19, 9.13], [6.4, 6.4, 10.43], [4.8, 4.8, 11.7], [3.2, 3.21, 13.03], [4.75, 4.8, 14.38], [-3.17, 9.58, 15.77], [-0.62, 11.13, 17.27], [4.8, 7.99, 6.63], [3.2, 6.39, 7.87], [4.8, 7.99, 9.13], [-0.0, 3.2, 10.43], [-1.6, 1.6, 11.7], [3.19, 6.39, 13.0], [-1.6, 1.64, 14.35], [3.21, 6.43, 15.53], [4.8, 7.56, 16.98], [0.77, 2.02, 27.9], [-4.34, 5.86, 27.97], [-3.71, 7.78, 26.13], [-6.26, 6.5, 26.13], [0.77, 2.02, 24.2], [-4.34, 5.86, 24.22], [-3.7, 7.77, 22.31], [-6.26, 6.49, 22.32], [0.79, 2.04, 20.49], [-4.35, 5.86, 20.4], [-3.47, 7.72, 18.37], [0.06, 0.22, 18.48], [-1.79, 7.14, 27.9], [-0.5, 4.58, 27.97], [0.13, 6.5, 26.13], [-2.43, 5.22, 26.13], [-1.79, 7.14, 24.2], [-0.51, 4.58, 24.22], [0.14, 6.49, 22.32], [-2.42, 5.2, 22.31], [-1.8, 7.12, 20.5], [-0.49, 4.59, 20.42], [0.08, 6.65, 18.49], [-2.46, 5.21, 18.45], [-0.51, 10.98, 27.9], [0.77, 8.41, 27.97], [1.41, 10.33, 26.13], [-1.15, 9.05, 26.13], [-0.51, 10.98, 24.2], [0.77, 8.42, 24.22], [1.42, 10.35, 22.31], [-1.14, 9.06, 22.31], [-0.5, 11.0, 20.46], [0.76, 8.42, 20.45], [1.41, 10.1, 18.33], [-1.14, 9.19, 18.47], [-3.07, 3.3, 27.9], [4.61, 7.14, 27.97], [-1.15, 2.66, 26.13], [2.69, 7.78, 26.13], [-3.07, 3.3, 24.2], [4.61, 7.14, 24.22], [-1.16, 2.66, 22.31], [2.68, 7.78, 22.31], [-3.08, 3.3, 20.4], [4.6, 7.13, 20.45], [-1.12, 2.73, 18.5], [2.87, 7.69, 18.37], [2.05, 5.86, 27.9], [-3.06, 9.69, 27.97], [3.97, 5.22, 26.13], [1.41, 3.94, 26.13], [2.05, 5.86, 24.2], [-3.06, 9.7, 24.22], [3.96, 5.21, 22.31], [1.41, 3.94, 22.31], [2.06, 5.84, 20.45], [-3.06, 9.68, 20.39], [3.86, 5.19, 18.39], [1.48, 3.64, 18.29]], "largest_force_eV_per_A": 0.037}, "run_times": ["structure search with the learned potential PET-MAD and D3 (132 atoms): 177 s on 16 vCPUs (Intel Xeon).", "r²SCAN+rVV10 relaxation of a slab in our DFT code, 5 runs (60 to 132 atoms): 45 to 758 s each on 16 vCPUs (AMD EPYC, Intel Xeon).", "r²SCAN+rVV10 single point of a slab in our DFT code, 5 runs (60 to 132 atoms): 28 to 273 s each on 16 vCPUs (AMD EPYC, Intel Xeon)."]}